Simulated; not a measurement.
{"formula": "Zn2Ga3", "space_group": "C2/m", "property": "plasma frequency and Fermi velocity", "method": {"name": "r²SCAN", "program": "The DFT code and BoltzTraP2 26.3.1", "known_error": "In our tests on 28 metals, its plasma frequencies missed the measured ones by 13% in the median and were mostly too high, most of all in the magnets Fe and FeSn, at 1.7 and 2.6 times the measured."}, "notes": ["BoltzTraP2 interpolated the bands from 1829 irreducible k-points. The sums over the Fermi surface are at 300 K, without spin–orbit coupling. The plasma frequency is Drude's, unscreened. All electrons are taken to have one mean free path λ, which isn't calculated. Correlations that make electrons heavier are left out."], "caution": "The crystal's structure or ground state is in some doubt; see the notes after the results.", "values": {"plasma_frequency_eV": 10.36, "rms_fermi_velocity_1e5_m_per_s": 14.4, "resistivity_times_mean_free_path_1e-16_ohm_m2": 7.09, "lowest_plasma_frequency_eV": 9.6, "highest_plasma_frequency_eV": 11.33, "resistivity_times_mean_free_path_along_best_axis_1e-16_ohm_m2": 6.15, "resistivity_times_mean_free_path_along_worst_axis_1e-16_ohm_m2": 8.06}, "structure": {"cell": {"a": 10.189, "b": 2.651, "c": 7.417, "beta": 124.77}, "sites": [["Zn", "4i", 0.205, 0, 0.8127], ["Ga", "2a", 0, 0, 0], ["Ga", "4i", 0.4023, 0, 0.5872]], "relaxed_in": "r²SCAN", "starting_structure": "a calculated one from the Alexandria database"}, "ground_state": {"method": "r²SCAN", "program": "dft", "energy_above_hull_meV_per_atom": 112, "magnetic_order": "none"}, "notes_on_the_results": {"notes": ["The plasma frequency is 11.33 eV along [10−1], 10.06 along b and 9.60 at 22° from [101], with a root mean square of 10.36. On their own k-mesh, these sums have 0.33 states per eV and atom at the Fermi level.", "The resistivity times λ is 6.15 × 10⁻¹⁶ Ω m² along [10−1], 7.32 along b and 8.06 at 20° from [101], with a harmonic mean of 7.09.", "The remaining notes are on the crystal's structure and ground state.", "Another structure of this formula, one from Alexandria in space group C2/m too, with much the same sites, lies 11 meV per atom below the crystal."]}, "run_times": {"this_property": ["r²SCAN single point with band energies, 3 runs (5 atoms, 540 k-points): from 9 s (bands at 320 k-points) to 16 s (bands at 242 k-points) on 4 vCPUs (AMD EPYC), summing to 34 s.", "r²SCAN single point with band energies, 2 runs (5 atoms, 540 k-points): 10 s (bands at 700 k-points) and 14 s (bands at 1,829 k-points) on 16 vCPUs (AMD EPYC).", "BoltzTraP2, band interpolation and Boltzmann transport, 3 runs (5 atoms, 5 bands): from 11 s (242 irreducible k-points) to 25 s (1,829 irreducible k-points) on 4 vCPUs (AMD EPYC), summing to 50 s.", "Together these used 12 vCPU-minutes."]}}